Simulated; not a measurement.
{"formula": "Ge", "space_group": "Fd-3m", "property": "point defect", "of": {"defect": "interstitial Cr"}, "method": {"name": "DD-RSH-CAM supercell at one k-point, with the atoms relaxed from where r²SCAN left them after a search in PBEsol, and corrected for its size, with r²SCAN's changes of energy in a larger supercell of 128 atoms", "program": "VASP 6.6.1, with our DFT code for the band gap and the permittivities, and pydefect 0.10.1 for the correction", "known_error": "Only four levels of V to Ni in semiconductors were checked, which were 0.5 eV from measured ones on average and up to 1.2; those tests had no larger supercell and no relaxation in the hybrid. This method failed a later check on impurities in Ge, which was that check's only host with a gap under 1 eV. It missed 3 of 7 measured levels, and we allowed at most a fifth. With each missed one put at a band edge, it was off by 30% of the gap on average, and a guess of mid-gap by 38%. That leaves out 23 more, which it hadn't settled or hadn't been run for."}, "notes": ["Where Cr has a partly filled d or f shell, its levels are less sure, since its starting structures and spins come from semilocal functionals, and a hybrid too can misplace such a shell.", "Only its likeliest places were calculated, so a lower one may have been missed. Only the nearest neighbours are listed, so longer bonds may be left out."], "caution": "Some of these results are doubtful; see the notes after them.", "structure": {"origin_choice": 2, "cell": {"a": 5.673}, "sites": [["Ge", "8a", 0.125, 0.125, 0.125]], "relaxed_in": "r²SCAN", "starting_structure": "a measured one from the Crystallography Open Database"}, "values": {"host_band_gap_eV": 0.69, "stable_charges": [1, 0], "further_charges_may_be_stable": true, "transition_levels": [{"charges": "+1/0", "above_valence_band_eV": null, "below_conduction_band_eV": null}]}, "ground_state": {"method": "r²SCAN", "program": "our DFT code", "energy_above_hull_meV_per_atom": 0, "magnetic_order": "none"}, "notes_on_the_results": {"notes": ["Charges from +4 to −2 were calculated, in a supercell of 54 atoms whose images lie 12.0 Å apart. There, at one mean-value k-point, away from Γ, VASP relaxed 25 defect structures with PBEsol, and then, with r²SCAN, the best at each charge that the defect held. A relaxation stops, often at its first step in the second functional, once it is predicted to gain under 4 meV more in the first or 8 meV in the second, and that gain is counted. One that runs out of steps may have up to 50 meV left. The size correction (after Kumagai and Oba) uses a static permittivity of 17.5. Across a direct gap of only 0.37 eV that permittivity may be too large, and so the correction too small.", "VASP then relaxed the perfect cell and nine of the defect's structures in DD-RSH-CAM, on the same lattice. The perfect cell's atoms hardly moved. The valence-band top is the perfect cell's highest level, moved by r²SCAN's step from its k-point to the true top, and the gap of 0.7 eV is DD-RSH-CAM's by our DFT code. DD-RSH-CAM's share of exact exchange falls from 100% at short range to 6% at long range, which is the inverse of the crystal's electronic permittivity, and is half way between at 0.4 Å.", "With r²SCAN, VASP also relaxed the states that are stable or nearly so in a larger supercell, of 128 atoms whose images lie 16.0 Å apart, and corrected them likewise. That changed their energies by −0.03 eV at +2 and −0.02 eV at +1. DD-RSH-CAM wasn't run in that cell, and its energies at those charges are given the same changes.", "As the Fermi level rises through the gap, the defect's charge goes from +1 to 0. (+1/0) isn't settled: at a charge of 0, a further electron may well be held like the one before it, but this method can't show by how much. It isn't known whether the defect can turn negative.", "Counting from the valence-band top, the study from r²SCAN's energies, in HSE06's gap of 0.8 eV, has (+1/0) not settled.", "At a charge of +1, with five unpaired electrons and 94% of the atoms' spin on one Cr, it has 10 Ge at 2.55 to 2.93 Å.", "In DD-RSH-CAM some of the charge is in a band at a charge of +4, +3, −1 and −2, so those are left out.", "The defect's own relaxation in DD-RSH-CAM gained 0.01 eV at +2, 0.01 eV at +1 and 0.06 eV at 0.", "These further numbers aren't settled. By DD-RSH-CAM's own states, at +4, +3, +2, +1, 0, −1 and −2, (+1/0) lies 0.42 eV inside the conduction band. The energy of so spread an electron depends on the cell. At its one k-point, the perfect crystal's lowest empty level lies 0.71 eV above the conduction-band bottom, and the electron gains up to 0.10 eV by exchange with itself.", "The functionals r²SCAN, HSE06 and DD-RSH-CAM agree that this defect can turn positive (a donor level), and that it is stable at a charge of +1 and 0. A level counts here however deep it is, and needn't dope the crystal. Further charges may be stable in each. No level has a value in two of them. These results aren't independent: each hybrid starts from r²SCAN's structures and spins and tries no other charge, and r²SCAN takes HSE06's band edges.", "Across a series of dopants between the atoms in this crystal, r²SCAN, HSE06 and DD-RSH-CAM mostly agree on the trend of the levels that all three give as values. Among 8 dopants, 22 pairs of those levels have the same charges and lie at least 5% of the gap apart in some functional, and all three put 20 of these pairs in the same order. That leaves out any level that one of them doesn't settle, on which they may agree less. On whether a dopant can turn positive, negative, both or neither anywhere in the gap, they agree for 12 of the 14 whose stable charges all three give.", "The remaining notes are on the crystal's structure and ground state.", "In r²SCAN, a gap as narrow as this crystal's is often half the real one, or less."]}, "run_times": {"this_property": ["Our DFT code, r²SCAN DFPT permittivity and Born charges with their ground state (2 atoms, 9×9×9 k-mesh, further k-points of its own for the field's response): 17 s on 4 vCPUs (Intel Xeon).", "Our DFT code, RPA@r²SCAN dielectric matrix at one q-point with its ground state (2 atoms, 2×2×2 k-mesh, 410 empty bands, 150 eV screening cutoff): 4 s on 4 vCPUs (Intel Xeon).", "Our DFT code, DD-RSH-CAM single point (2 atoms, 7×7×7 k-mesh): 5 s on 16 vCPUs (AMD EPYC).", "Our DFT code, DD-RSH-CAM's screened stand-in single point with band energies (2 atoms, 7×7×7 k-mesh, bands at 3 k-points): 13 s on 16 vCPUs (AMD EPYC).", "Our DFT code, r²SCAN single point (2 atoms, 6×6×6 k-mesh): 4 s on 4 vCPUs (Intel Xeon).", "Our DFT code, HSE06 single point with band energies (2 atoms, 7×7×7 k-mesh, bands at 3 k-points): 10 s on 16 vCPUs (AMD EPYC).", "Our DFT code, r²SCAN single point with band energies (2 atoms, 7×7×7 k-mesh, bands at 4 k-points): 5 s on 4 vCPUs (Intel Xeon).", "Our DFT code, r²SCAN DFPT Γ-point phonons, permittivity and Born charges with their ground state (2 atoms, 9×9×9 k-mesh, further k-points of its own for the field's response): 20 s on 4 vCPUs (Intel Xeon).", "pydefect, finite-size charge corrections, 39 runs: 2 to 3 s each on 4 vCPUs, summing to 89 s.", "Its runs, timed or not, include those on the perfect crystal, and the semilocal search for the defect's structures."]}}